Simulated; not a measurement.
{"formula": "HfZrBiAs", "space_group": "P-3m1", "property": "relaxed structure and formation energy", "method": {"name": "r²SCAN", "program": "our DFT code", "known_error": "On compounds other than oxides and halides in our tests, it missed measured formation enthalpies by 0.06 eV per atom and volumes by 1.6% on average. Its competing phases and elements may have used any of our builds. Put on one zero, their energies agreed within 0.13 meV per atom in nine of ten, but about one magnetic run in fifty ended in another state."}, "notes": ["A learned potential took the relaxation's first steps, and DFT finished it. No distortion of lower symmetry was looked for, except any that an order of spins or orbitals brings, so the crystal may be unstable against one.", "The values with spin–orbit coupling rest on a further run, with no atom moved. All the others leave it out. In our tests on six compounds, our DFT code and VASP differed by 0.01 eV per atom on average in the coupling's effect on the formation energy.", "The hull is built from a list of measured and predicted phases of these elements, in the same method. Most of those were relaxed by a learned potential and then loosely by DFT, which in a few left the potential's cell as it was.", "In our tests the cohesive energies of 22 transition metals missed by 0.4 eV per atom on average, and a compound carries its elements' errors in proportion.", "Without spin–orbit coupling, which lowers free atoms of Tl, Pb, Bi and Po, the cohesive energy is too high.", "The states at the Fermi level are averaged over about 0.1 eV.", "A label such as As1 counts that element's sites, in the structure's order."], "values": {"formation_energy_eV_per_atom": -0.849, "energy_above_hull_meV_per_atom": 1, "cohesive_energy_eV_per_atom": 5.15, "band_gap_eV": 0.0, "states_at_fermi_level_per_eV_per_atom": 0.26, "unenhanced_sommerfeld_coefficient_mJ_per_K2_per_mol_of_atoms": 0.61, "density_g_per_cm3": 10.1, "volume_Å3_per_atom": 22.76, "magnetic_order": "none", "formation_energy_with_spin_orbit_eV_per_atom": -0.838, "band_gap_with_spin_orbit_eV": 0.0, "states_at_fermi_level_with_spin_orbit_per_eV_per_atom": 0.25, "dimensions_of_bonding": 3, "is_polar": false, "nearest_neighbours_Å": {"Hf–As": 2.66, "Zr–As": 2.68, "Hf–Bi": 3.0}, "neighbours": {"Hf": "3 As at 2.66 Å, 3 Bi at 3.00 Å and 3 Hf at 3.58 Å", "Zr": "3 As at 2.68 Å, 3 Bi at 3.03 Å and 3 Zr at 3.62 Å", "Bi": "3 Hf at 3.00 Å and 3 Zr at 3.03 Å", "As1": "6 Hf at 2.66 Å [AsHf₆ octahedron, angles 84 to 96°]", "As2": "6 Zr at 2.68 Å [AsZr₆ octahedron, angles 85 to 95°]"}, "shortest_distances_of_other_pairs_Å": {"Bi–Bi": 3.95, "Hf–Zr": 3.95}, "lowest_mixture_of_other_formulas": [{"formula": "Hf3ZrBi2As2", "space_group": "P3m1", "share_of_atoms": 0.5, "formation_energy_eV_per_atom": -0.79, "structure_is_from": "OQMD"}, {"formula": "HfZr3Bi2As2", "space_group": "P3m1", "share_of_atoms": 0.5, "formation_energy_eV_per_atom": -0.91, "structure_is_from": "OQMD"}], "energy_above_that_mixture_meV_per_atom": 1}, "structure": {"cell": {"a": 3.951, "c": 13.474}, "sites": [["Hf", "2d", "1/3", "2/3", 0.1023], ["Zr", "2d", "1/3", "2/3", 0.3957], ["Bi", "2d", "1/3", "2/3", 0.7528], ["As", "1a", 0, 0, 0], ["As", "1b", 0, 0, 0.5]], "relaxed_in": "r²SCAN", "before_relaxation": {"source": "a calculated one from the Open Quantum Materials Database", "space_group": "P-3m1", "cell": {"a": 3.958, "c": 13.548}, "sites": [["Hf", "2d", "1/3", "2/3", 0.1019], ["Zr", "2d", "1/3", "2/3", 0.396], ["Bi", "2d", "1/3", "2/3", 0.7525], ["As", "1a", 0, 0, 0], ["As", "1b", 0, 0, 0.5]]}}, "notes_on_the_results": {"notes": ["Through its 3 As, Hf shares edges with 3 Hf, and corners with 9 Hf (Hf–As–Hf 96 to 180°). Through its 3 As, Zr shares edges with 3 Zr, and corners with 9 Zr (Zr–As–Zr 95 to 180°). That count leaves out Bi.", "The formation energy is relative to hcp Hf, ω-Zr (lower in r²SCAN than its usual form), rhombohedral Bi and black As (not its usual form).", "Another structure of this formula, one from OQMD in space group P6_3mc, lies 3 meV per atom below the crystal, which counts as a tie, and has nearly the same volume.", "No lower state came from starting with parallel spins.", "It has no gap, as the valence and conduction bands overlap, by at least 0.69 eV.", "With spin–orbit coupling it has no gap, as the valence and conduction bands overlap by at least 0.54 eV. Without it there is none, as they overlap by at least 0.69 eV. The two overlaps come from different k-points, so a change in them needn't all be the coupling's."]}, "run_times": {"relaxation_and_ground_state": ["The learned potential PET-MAD, first guess at the structure, which DFT may not use (8 atoms): 10 s on 4 vCPUs (Intel Xeon).", "Our DFT code, r²SCAN single point, 5 runs (8 atoms): from 10 s (225 k-points, light settings) to 23 s (676 k-points) on 4 vCPUs (Intel Xeon), summing to 82 s.", "Our DFT code, r²SCAN relaxation (8 atoms, 225 k-points, 5 steps): 25 s on 4 vCPUs (Intel Xeon).", "Our DFT code, r²SCAN single point with band energies, 2 runs (8 atoms, 300 k-points): 20 s (bands at 178 k-points) and 29 s (bands at 522 k-points) on 16 vCPUs (Intel Xeon).", "Our DFT code, r²SCAN single point with band energies, 2 runs (8 atoms, 300 k-points): 17 s (bands at 30 k-points) and 22 s (bands at 36 k-points) on 4 vCPUs (Intel Xeon).", "Our DFT code, r²SCAN single point with density of states (8 atoms, 144 k-points, 1,152-point k-mesh for the density of states): 29 s on 4 vCPUs (Intel Xeon).", "Our DFT code, r²SCAN+SOC single point with density of states (8 atoms, 144 k-points, 1,152-point k-mesh for the density of states): 43 s on 16 vCPUs (Intel Xeon).", "Our DFT code, r²SCAN+SOC single point with band energies (8 atoms, 144 k-points, bands at 12 k-points): 21 s on 16 vCPUs (Intel Xeon).", "Together these used 42 vCPU-minutes."]}}